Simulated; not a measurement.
{"formula": "RbAuS", "space_group": "Cmcm", "property": "band gap under pressure", "method": {"name": "r²SCAN+rVV10, from cells of slightly less and more volume with the shape and atoms relaxed, at 0 K", "program": "dft", "known_error": "In our tests of r²SCAN on nine mostly stiff crystals without moments, the gap's dE/d ln V was on average 1.0 eV from the measured one and its dE/dP 7 meV per GPa, though a soft crystal's error per GPa can be many times that."}, "notes": ["The slopes leave out spin–orbit coupling, which can change them.", "The remaining notes are on the crystal's structure and ground state.", "The gap in r²SCAN+rVV10 is typically 20 to 30% too narrow, by our tests.", "With spin–orbit coupling a gap in r²SCAN+rVV10 is usually too narrow, so it needn't be nearer the real one than the gap without."], "caution": "Some of these results are doubtful; see the notes after them.", "values": {"gap_slope_with_pressure_meV_per_GPa": -13.2, "gap_slope_with_log_volume_eV": 0.27, "least_direct_gap_slope_with_log_volume_eV": -0.44, "hydrostatic_bulk_modulus_GPa": 20.4}, "structure": {"cell": {"a": 6.547, "b": 8.117, "c": 6.502}, "sites": [["Rb", "4c", 0, 0.3756, 0.25], ["Au", "4a", 0, 0, 0], ["S", "4c", 0, 0.7962, 0.25]], "relaxed_in": "r²SCAN+rVV10", "starting_structure": "a measured one from the Crystallography Open Database"}, "ground_state": {"method": "r²SCAN+rVV10", "program": "dft", "energy_above_hull_meV_per_atom": 0, "band_gap_eV": 2.27, "band_gap_with_spin_orbit_eV": 2.12, "magnetic_order": "none"}, "notes_on_the_results": {"notes": ["With 2% less and more volume (steps of 0.02 in ln V), and the shape and atoms relaxed, the pressure changes by +0.43 and −0.38 GPa, which is a bulk modulus of 20.4 GPa. Each 1% of volume changes a by 0.35%, b by 0.13% and c by 0.52%.", "The r²SCAN+rVV10 gap changes by −6 meV when squeezed and by +5 meV when stretched, so dE/d ln V is 0.27 eV and dE/dP is −13.2 meV per GPa.", "The least direct gap changes by +8 meV when squeezed and by −9 meV when stretched, so its dE/d ln V is −0.44 eV and its dE/dP is 21.6 meV per GPa.", "A slope of under 1 eV in the volume is within the method's error, so even its sign is unsure.", "The remaining notes are on the crystal's structure and ground state.", "Learned potentials relaxed some other structures of this formula and put them higher, and DFT didn't calculate them, so one may still be lower."]}, "run_times": {"this_property": ["r²SCAN+rVV10 relaxation in a fixed cell, 6 runs (6 atoms, 216 k-points): from 6 s (1 step) to 9 s (4 steps) on 16 vCPUs (AMD EPYC), summing to 45 s.", "r²SCAN+rVV10 single point with band energies, 3 runs (6 atoms, 60 k-points, bands at 33 k-points): 7 to 9 s each on 4 vCPUs (AMD EPYC), summing to 24 s.", "Together these used 14 vCPU-minutes."]}}